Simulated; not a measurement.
{"formula": "Tb2SiCl2", "space_group": "P-3m1", "property": "point defect", "of": {"defect": "Si vacancy"}, "method": {"name": "HSE06 supercell at one k-point, with the atoms held where r²SCAN+rVV10 left them after a search in PBEsol, and corrected for its size", "program": "VASP 6.6.1, with our DFT code for the band gap and the permittivities, and pydefect 0.10.1 for the correction", "known_error": "Seven anion vacancies' levels were 0.5 eV from measured ones on average; those tests had no host whose gap r²SCAN closes."}, "notes": ["Charges from +4 to +2 were calculated, in a supercell of 50 atoms whose images lie 10.7 Å apart. There, at one mean-value k-point, away from Γ, VASP relaxed six defect structures with PBEsol, and then, with r²SCAN+rVV10, the best at each charge that the defect held. A relaxation stops, often at its first step in the second functional, once it is predicted to gain under 4 meV more in the first or 8 meV in the second, and that gain is counted. One that runs out of steps may have up to 50 meV left. The size correction (after Kumagai and Oba) uses a static permittivity of 6 to 36 by axis, from our DFT code's perturbation theory with r²SCAN. That functional gives this crystal next to no gap, so the permittivity is a rough one, from a coarse k-mesh that avoids the points of high symmetry.", "A shallow level's depth isn't the hybrid's own, since the model takes its mass and permittivity from the study in r²SCAN.", "The remaining notes are on the crystal's structure and ground state.", "Tb is calculated as trivalent, with its 4f electrons held in the core, so their moment and levels are left out. Its PAW file is pslibrary's, regenerated with an added f projector that was set by agreement with VASP."], "caution": "Some of these results are doubtful; see the notes after them.", "values": {"host_band_gap_eV": 0.19, "stable_charges": [2, 1, 0], "further_charges_may_be_stable": true, "transition_levels": [{"charges": "+2/+1", "above_valence_band_eV": 0.15, "below_conduction_band_eV": 0.03, "kind": "shallow donor"}, {"charges": "+1/0", "above_valence_band_eV": 0.19, "below_conduction_band_eV": 0.0, "kind": "shallow donor"}]}, "structure": {"cell": {"a": 4.056, "c": 9.167}, "sites": [["Tb", "2d", "1/3", "2/3", 0.1772], ["Si", "1a", 0, 0, 0], ["Cl", "2d", "1/3", "2/3", 0.6533]], "relaxed_in": "r²SCAN+rVV10", "starting_structure": "a calculated one from the Open Quantum Materials Database"}, "ground_state": {"method": "r²SCAN+rVV10", "program": "our DFT code", "energy_above_hull_meV_per_atom": 0, "magnetic_order_without_4f_moments": "none"}, "notes_on_the_results": {"notes": ["VASP then ran HSE06 on two of the defect's structures and on the perfect cell, with the atoms held. Those are the states that were stable in r²SCAN or might become so, and the hybrid hasn't tested any other charge. The valence-band top is the perfect cell's highest level, moved by r²SCAN's step from its k-point to the true top, and the gap of 0.2 eV is HSE06's by our DFT code. The 4f electrons of Tb are held in the core, so any band edge, level or trapping that they would bring is left out.", "As the Fermi level rises through the gap, the defect's charge goes from +2 to +1, then 0. (+2/+1) is shallow: no supercell had that charge, and a hydrogen-like model with a calculated band mass of 0.25 free-electron masses binds it by roughly 0.034 eV. (+1/0) is shallow: no supercell had that charge, and a hydrogen-like model with a calculated band mass of 0.25 free-electron masses binds it by under 0.01 eV. No negative state was found to be stable in the gap.", "Counting from the valence-band top, the study from r²SCAN+rVV10's energies, in the same gap, has (+2/+1) shallow, about 0.034 eV from the conduction-band bottom by a hydrogen-like model; (+1/0) shallow, under 0.01 eV from the conduction-band bottom by a hydrogen-like model.", "At a charge of +2, its 6 nearest Tb (at first 2.85 Å away) move about 0.05 Å outwards.", "No run was made at a charge of +1 and 0, so a deeper state there isn't ruled out. No run was made at a negative charge, since the search stops where PBEsol shows no level of the defect's own for more electrons, so such a state isn't ruled out.", "With so narrow a gap in r²SCAN the bands are far from parabolic, so the band mass is rough, and so is a shallow level's depth.", "In r²SCAN+rVV10 the crystal's bands meet or nearly do, so its step to the valence-band top is rough.", "The remaining notes are on the crystal's structure and ground state.", "The ground state's bands, in r²SCAN+rVV10, touch or overlap only slightly, and that functional can close a real gap."]}, "run_times": {"this_property": ["Our DFT code, r²SCAN single point, 2 runs (5 atoms): 5 s (72 k-points) and 11 s (882 k-points) on 4 vCPUs (Intel Xeon).", "Our DFT code, r²SCAN single point with band energies, 3 runs (5 atoms): from 5 s (196 k-points, bands at 4 k-points) to 18 s (450 k-points, bands at 207 k-points) on 4 vCPUs (Intel Xeon), summing to 30 s.", "Our DFT code, r²SCAN single point with band energies (5 atoms, 450 k-points, bands at 640 k-points): 15 s on 16 vCPUs (Intel Xeon).", "Our DFT code, HSE06 single point (5 atoms, 144 k-points): 20 s on 16 vCPUs (Intel Xeon).", "Our DFT code, HSE06 single point with band energies (5 atoms, 144 k-points, bands at 6 k-points): 51 s on 16 vCPUs (Intel Xeon).", "Our DFT code, r²SCAN DFPT permittivity and Born charges with their ground state (5 atoms, 81 k-points): 1.9 min on 4 vCPUs (Intel Xeon).", "Our DFT code, r²SCAN DFPT Γ-point phonons with their ground state (5 atoms, 81 k-points): 2.8 min on 4 vCPUs (Intel Xeon).", "pydefect, finite-size charge corrections, 11 runs: 2 to 4 s each on 4 vCPUs, summing to 32 s.", "Its runs, timed or not, include those on the perfect crystal, and the semilocal search for the defect's structures."]}}